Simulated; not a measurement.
{"formula": "Cs(H2SeO3)(HSeO3)", "space_group": "P1", "property": "effective masses", "method": {"name": "r²SCAN without spin–orbit coupling or phonons, as the bare bands' conductivity masses, averaged over each edge's carriers at 300 K", "program": "The DFT code and BoltzTraP2 26.3.1", "known_error": "We have no test on bands as narrow as its holes', whose masses depend strongly on the functional, and whose real carriers often hop as small polarons, while in our tests the electrons' masses of 12 semiconductors were 8% off HSE06's."}, "notes": ["A carrier's mass is the harmonic mean over directions.", "The distance to the next band is the least at one k-point, among the states within 0.1 eV of the edge.", "A density-of-states mass gives the effective density of states at 300 K, and can lie under the conductivity mass where a band isn't parabolic.", "Coordinates of k are in the reciprocal axes of the conventional cell.", "The remaining notes are on the crystal's structure and ground state.", "The gap in r²SCAN is typically 20 to 30% too narrow, by our tests."], "values": {"electron_mass_mₑ": 3.0, "electron_masses_by_direction_mₑ": {"at 16° from [1−10]": 2.2, "at 13° from [110]": 2.9, "at 5° from c": 4.8}, "electron_density_of_states_mass_mₑ": 2.6, "effective_density_of_conduction_states_at_300_K_per_cm3": 1.1e+20, "conduction_bottom_at": "zone-boundary point k = (0.5, 0, 0)", "distance_to_the_next_conduction_band_eV": 0.14, "hole_mass_mₑ": 3.4, "hole_masses_by_direction_mₑ": {"at 5° from a": 2.0, "at 3° from b": 2.9, "normal to the ab plane": 43}, "hole_density_of_states_mass_mₑ": 3.7, "effective_density_of_valence_states_at_300_K_per_cm3": 1.8e+20, "valence_top_at": "zone-boundary point k = (0.5, 0, 0)", "distance_to_the_next_valence_band_eV": 0.24}, "structure": {"cell": {"a": 5.893, "b": 6.561, "c": 9.268, "alpha": 92, "beta": 105.68, "gamma": 91.87}, "sites": [["Cs", "1a", 0, 0, 0], ["Cs", "1a", 0.2314, 0.5229, 0.3287], ["H", "1a", 0.3453, 0.0553, 0.4095], ["H", "1a", 0.5707, 0.7785, 0.6685], ["H", "1a", 0.5849, 0.2788, 0.1363], ["H", "1a", 0.6539, 0.7722, 0.2026], ["H", "1a", 0.6355, 0.2954, 0.6484], ["H", "1a", 0.8965, 0.4723, 0.928], ["Se", "1a", 0.3104, 0.031, 0.6976], ["Se", "1a", 0.514, 0.516, 0.9473], ["Se", "1a", 0.728, 0.0353, 0.3848], ["Se", "1a", 0.9425, 0.5282, 0.6464], ["O", "1a", 0.0367, 0.4217, 0.8137], ["O", "1a", 0.2085, 0.1118, 0.5226], ["O", "1a", 0.3949, 0.7798, 0.6563], ["O", "1a", 0.4145, 0.024, 0.321], ["O", "1a", 0.4409, 0.3285, 0.0613], ["O", "1a", 0.4765, 0.7283, 0.0384], ["O", "1a", 0.5743, 0.152, 0.7636], ["O", "1a", 0.6699, 0.385, 0.5686], ["O", "1a", 0.7643, 0.7914, 0.3073], ["O", "1a", 0.7894, 0.1886, 0.2616], ["O", "1a", 0.826, 0.5047, 0.0157], ["O", "1a", 0.8452, 0.7538, 0.686]], "relaxed_in": "r²SCAN", "starting_structure": "a calculated one from the Materials Project"}, "ground_state": {"method": "r²SCAN", "program": "dft", "energy_above_hull_meV_per_atom": 0, "magnetic_order": "none"}, "run_times": {"this_property": ["r²SCAN single point with band energies, 4 runs (24 atoms, 32 k-points): from 33 s to 78 s (both of those: bands at 320 k-points) on 16 vCPUs, summing to 3.3 min.", "BoltzTraP2, band interpolation and Boltzmann transport (24 atoms, 6 bands, 343 irreducible k-points): 4 s on 4 vCPUs (AMD EPYC).", "Together these used 53 vCPU-minutes."]}}